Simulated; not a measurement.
{"formula": "ZrO2", "space_group": "Pnma", "property": "band gap", "method": {"name": "HSE06, without phonons or spin–orbit coupling, but for the values that name the coupling", "program": "dft"}, "notes": ["HSE06's band edges were sought on its k-mesh, at points where the ground state's bands lie at or near their edges, and where its own levels pointed to a narrower gap. So a place that symmetry doesn't fix is usually taken from those bands, and is only rough.", "Coordinates of k are in the reciprocal axes of the conventional cell.", "The remaining notes are on the crystal's structure and ground state.", "A real form can lie above another if it is made at high pressure or temperature. DFT can also misrank two forms, as r²SCAN puts rutile above anatase, and hcp Co above bcc."], "structure": {"cell": {"a": 7.677, "b": 3.446, "c": 5.418}, "sites": [["Zr", "4c", 0.1693, 0.25, 0.1446], ["O", "4c", 0.3565, 0.25, 0.8703], ["O", "4c", 0.3901, 0.25, 0.392]], "relaxed_in": "r²SCAN", "starting_structure": "a calculated one from the Alexandria database"}, "values": {"band_gap_eV": 5.8, "gap_type": "indirect", "valence_top_at": "near k = (0, 0.39, 0)", "conduction_bottom_at": "Γ", "least_direct_gap_eV": 5.95, "least_direct_gap_at": "near k = (0, 0.35, 0)", "band_gap_with_spin_orbit_eV": 5.8}, "measured": ["Measured on ZrO2 (phase not stated): band gap 5.8 eV (gate oxide).", "Measured on ZrO2 (phase not stated): band gap 5.8 eV (indirect).", "Measured on ZrO2 (phase not stated): band gap 5.68 eV.", "Measured on ZrO2 (monoclinic, P21/c): smallest direct gap 5.3 eV (electron energy loss spectroscopy)."], "ground_state": {"method": "r²SCAN", "program": "dft", "energy_above_hull_meV_per_atom": 27, "band_gap_eV": 4.68, "magnetic_order": "none"}, "notes_on_the_results": {"notes": ["Spin–orbit coupling doesn't change the gap in r²SCAN on this structure, and so is taken not to change HSE06's.", "The remaining notes are on the crystal's structure and ground state.", "The crystal lies 27 meV per atom above another structure of this formula, a measured one (COD 2300296) in space group P2_1/c."], "on_the_method": {"known_error": "In our tests on crystals other than halides to which it gave 4 to 6 eV, HSE06 missed 14 measured band gaps by 0.4 eV on average, nearly always too narrow, and 28 edges of absorption by as much, either way."}}, "run_times": {"this_property": ["HSE06 single point with band energies (12 atoms, 54 k-points, bands at 10 k-points): 23 s on 16 vCPUs (AMD EPYC).", "r²SCAN+SOC single point with band energies (12 atoms, 60 k-points, with a search for the band edges over many further k-points): 9 s on 16 vCPUs (AMD EPYC).", "Together these used 8.5 vCPU-minutes.", "Of these, the runs added for a study of the band edges with spin–orbit coupling (methods run: r²SCAN+SOC) used 2.4 vCPU-minutes.", "A calculation may also rest on runs that weren't added for it."]}}